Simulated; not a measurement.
{"formula": "C18H18N4O8S2Zn", "space_group": "P-1", "property": "spin–orbit splittings at the band edges", "method": {"name": "r²SCAN with spin–orbit coupling", "program": "dft", "known_error": "In our tests on 11 semiconductors with no atom heavier than tellurium, r²SCAN's split-off energies were typically 5% under the measured ones (in Carrier and Wei, arXiv:cond-mat/0403409), while its gaps are usually too narrow, and its spin splittings have had only one test against measurement (Sakano et al., arXiv:1205.3005)."}, "notes": ["The bands, and so the gap, were made self-consistent with spin–orbit coupling, with no atom moved.", "The crystal has an inversion, which with time reversal keeps every level twofold, so no band's spins are split.", "Coordinates of k are in the reciprocal axes of the conventional cell.", "The remaining notes are on the crystal's structure and ground state.", "In a crystal of molecules, the gap in r²SCAN+rVV10 was typically 35 to 45% narrower than by G₀W₀ in our tests."], "values": {"r²SCAN_gap_without_the_coupling_eV": 2.82, "r²SCAN_gap_with_the_coupling_eV": 2.82, "valence_top_at": "Γ", "conduction_bottom_at": "near k = (0.17, −0.48, 0.27)", "valence_spin_splitting_meV": 0, "valence_spin_splitting_coefficient_α_eV_Å": 0, "conduction_spin_splitting_meV": 0, "conduction_spin_splitting_coefficient_α_eV_Å": 0}, "structure": {"cell": {"a": 6.186, "b": 6.727, "c": 12.505, "alpha": 101.95, "beta": 95.27, "gamma": 106.49}, "sites": [["N", "2i", 0.0419, 0.9272, 0.832], ["N", "2i", 0.1102, 0.3091, 0.5876], ["H", "2i", 0.0818, 0.7089, 0.0845], ["H", "2i", 0.2188, 0.7037, 0.9878], ["H", "2i", 0.254, 0.6255, 0.2353], ["H", "2i", 0.2983, 0.2519, 0.4161], ["H", "2i", 0.2864, 0.3516, -0.0212], ["H", "2i", 0.3054, 0.1486, 0.2139], ["H", "2i", 0.3934, 0.9997, 0.8617], ["H", "2i", 0.4299, 0.9043, 0.6633], ["H", "2i", 0.3978, 0.3542, 0.0983], ["Zn", "1a", 0, 0, 0], ["C", "2i", 0.0565, 0.3605, 0.6907], ["C", "2i", 0.0667, 0.8179, 0.6064], ["C", "2i", 0.0717, 0.7537, 0.4883], ["C", "2i", 0.1421, 0.1945, 0.3569], ["C", "2i", 0.146, 0.1385, 0.2448], ["C", "2i", 0.1704, 0.661, 0.3056], ["C", "2i", 0.2351, 0.4436, 0.7915], ["C", "2i", 0.2438, 0.942, 0.7976], ["C", "2i", 0.2627, 0.8895, 0.6866], ["O", "2i", 0.1615, 0.4603, 0.8841], ["O", "2i", 0.1918, 0.8037, 0.0504], ["O", "2i", 0.3086, 0.2584, 0.0269], ["O", "2i", 0.4404, 0.495, 0.7807], ["S", "2i", 0.3211, 0.7459, 0.4355]], "relaxed_in": "r²SCAN+rVV10", "starting_structure": "a measured one from the Crystallography Open Database"}, "ground_state": {"method": "r²SCAN+rVV10", "program": "dft", "energy_above_hull_meV_per_atom": 196, "magnetic_order": "none"}, "notes_on_the_results": {"notes": ["Without the coupling, neither edge is a threefold level that lies clear of the other bands, so no split-off energy is given.", "The remaining notes are on the crystal's structure and ground state.", "Its volume ends 6% smaller than in the measured structure from which it began. The calculation leaves out thermal and zero-point expansion."]}, "run_times": {"this_property": ["r²SCAN single point, 2 runs (51 atoms): 15 s (24 k-points) and 34 s (96 k-points) on 16 vCPUs (Intel Xeon).", "r²SCAN single point with band energies, 2 runs (51 atoms, 24 k-points): 18 s (bands at 45 k-points) and 27 s (bands at 91 k-points) on 16 vCPUs.", "r²SCAN+SOC single point with band energies (51 atoms, 24 k-points, with a search for the band edges over many further k-points): 53 s on 16 vCPUs (Intel Xeon).", "Together these used 39 vCPU-minutes."]}}